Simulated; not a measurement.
{"formula": "K2FeC4O4", "space_group": "Fddd", "property": "Mössbauer parameters", "of": {"nucleus": "57Fe"}, "method": {"name": "r²SCAN", "program": "dft", "known_error": "In our tests its isomer shifts missed 37 measured ones by 0.07 mm/s on average, and its splittings were typically a quarter off, but far more in FeSi, FeP and FeSe and where d orbitals are nearly degenerate."}, "notes": ["The parameters are for atoms at rest. Velocities are for the γ ray of 14.41 keV. The splitting has the sign of eQVzz, for the excited level's tabulated quadrupole moment Q of +160 mb (Stone, IAEA, INDC(NDS)-0833, 2021).", "The isomer shift is against α-iron, at room temperature, from the density at the nucleus by a straight line that is fitted to the measured shifts of 37 sites.", "The remaining notes are on the crystal's structure and ground state.", "The gap in r²SCAN is typically 20 to 30% too narrow, by our tests."], "structure": {"origin_choice": 2, "cell": {"a": 5.538, "b": 11.521, "c": 22.958}, "sites": [["K", "16g", 0.125, 0.125, 0.4483], ["Fe", "8a", 0.125, 0.125, 0.125], ["C", "32h", 0.0739, 0.3009, 0.3305], ["O", "32h", 0.0327, 0.2552, 0.9501]], "relaxed_in": "r²SCAN", "starting_structure": "a measured one from the Crystallography Open Database"}, "values": {"sites": {"Fe": {"isomer_shift_mm_per_s": -0.44, "quadrupole_splitting_mm_per_s": 0.22, "Vzz_1e21_V_per_m2": 1.31, "asymmetry": 0.19, "Vzz_axis": "along b"}}}, "ground_state": {"method": "r²SCAN", "program": "dft", "energy_above_hull_meV_per_atom": 330, "magnetic_order": "none"}, "notes_on_the_results": {"notes": ["By Löwdin's projections, Fe's d orbitals hold 6.92 electrons, and dxy + dx²−y² − (dxz + dyz)/2 − dz² is −0.12, with z along the axis of Vzz. These counts move charge from anions to cations, so they compare only between sites with like neighbours, and to about 0.03 electron. A positive imbalance makes Vzz more positive, but uneven p orbitals, which aren't counted, often outweigh it."]}, "run_times": {"this_property": ["r²SCAN single point with electric field gradients (22 atoms, 160 k-points): 13 s on 16 vCPUs (Intel Xeon).", "r²SCAN single point (22 atoms, 160 k-points): 19 s on 16 vCPUs (Intel Xeon).", "Together these used 8.5 vCPU-minutes."]}}